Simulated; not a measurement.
{"formula": "YAlS3", "space_group": "Pnma", "property": "band gap under pressure", "method": {"name": "r²SCAN, from cells of slightly less and more volume with the shape and atoms relaxed, at 0 K", "program": "dft", "known_error": "In our tests of r²SCAN on nine mostly stiff crystals without moments, the gap's dE/d ln V was on average 1.0 eV from the measured one and its dE/dP 7 meV per GPa, though a soft crystal's error per GPa can be many times that."}, "notes": ["The remaining notes are on the crystal's structure and ground state.", "The gap in r²SCAN is typically 20 to 30% too narrow, by our tests."], "caution": "Some of these results are doubtful; see the notes after them.", "structure": {"cell": {"a": 6.794, "b": 9.048, "c": 6.255}, "sites": [["Y", "4c", 0.1012, 0.25, 0.4641], ["Al", "4a", 0, 0, 0], ["S", "4c", 0.4713, 0.25, 0.6239], ["S", "8d", 0.1841, 0.5578, 0.6836]], "relaxed_in": "r²SCAN", "starting_structure": "a calculated one from the Alexandria database"}, "values": {"gap_slope_with_pressure_meV_per_GPa": 8.3, "gap_slope_with_log_volume_eV": -0.74, "least_direct_gap_slope_with_log_volume_eV": -1.63, "hydrostatic_bulk_modulus_GPa": 90.0}, "ground_state": {"method": "r²SCAN", "program": "dft", "energy_above_hull_meV_per_atom": 46, "band_gap_eV": 2.69, "magnetic_order": "none"}, "notes_on_the_results": {"notes": ["With 2% less and more volume (steps of 0.02 in ln V), and the shape and atoms relaxed, the pressure changes by +1.88 and −1.72 GPa, which is a bulk modulus of 90.0 GPa. Each 1% of volume changes a by 0.26%, b by 0.37% and c by 0.38%.", "The r²SCAN gap changes by +13 meV when squeezed and by −17 meV when stretched, so dE/d ln V is −0.74 eV and dE/dP is 8.3 meV per GPa.", "The least direct gap changes by +30 meV when squeezed and by −35 meV when stretched, so its dE/d ln V is −1.63 eV and its dE/dP is 18.1 meV per GPa.", "A slope of under 1 eV in the volume is within the method's error, so even its sign is unsure.", "The remaining notes are on the crystal's structure and ground state.", "Another structure of this formula, one from Alexandria in space group Ama2, lies 8 meV per atom below the crystal."]}, "run_times": {"this_property": ["r²SCAN relaxation in a fixed cell, 8 runs (20 atoms, 96 k-points): from 10 s (2 steps) to 18 s (4 steps) on 16 vCPUs (AMD EPYC), summing to 1.7 min.", "r²SCAN single point with band energies, 3 runs (20 atoms, 24 k-points, bands at 50 k-points): 7 to 10 s each on 16 vCPUs (AMD EPYC), summing to 27 s.", "Together these used 34 vCPU-minutes."]}}